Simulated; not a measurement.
{"formula": "SrCaCu3", "space_group": "Cmcm", "property": "plasma frequency and Fermi velocity", "method": {"name": "r²SCAN", "program": "The DFT code and BoltzTraP2 26.3.1", "known_error": "In our tests on 28 metals, its plasma frequencies missed the measured ones by 13% in the median and were mostly too high, most of all in the magnets Fe and FeSn, at 1.7 and 2.6 times the measured."}, "notes": ["BoltzTraP2 interpolated the bands from 422 irreducible k-points. The sums over the Fermi surface are at 300 K, without spin–orbit coupling. The plasma frequency is Drude's, unscreened. All electrons are taken to have one mean free path λ, which isn't calculated. Correlations that make electrons heavier are left out."], "structure": {"cell": {"a": 4.237, "b": 25.415, "c": 4.209}, "sites": [["Sr", "4c", 0, 0.0718, 0.25], ["Ca", "4c", 0, 0.796, 0.25], ["Cu", "4c", 0, 0.3784, 0.25], ["Cu", "4c", 0, 0.4752, 0.25], ["Cu", "4c", 0, 0.6702, 0.25]], "relaxed_in": "r²SCAN", "starting_structure": "a calculated one from the Alexandria database"}, "values": {"plasma_frequency_eV": 4.58, "rms_fermi_velocity_1e5_m_per_s": 6.46, "resistivity_times_mean_free_path_1e-16_ohm_m2": 16.3, "lowest_plasma_frequency_eV": 4.01, "highest_plasma_frequency_eV": 5.44, "resistivity_times_mean_free_path_along_best_axis_1e-16_ohm_m2": 11.3, "resistivity_times_mean_free_path_along_worst_axis_1e-16_ohm_m2": 20.8}, "ground_state": {"method": "r²SCAN", "program": "dft", "energy_above_hull_meV_per_atom": 40, "magnetic_order": "none"}, "notes_on_the_results": {"notes": ["The plasma frequency is 5.44 eV along c, 4.15 along b and 4.01 along a, with a root mean square of 4.58. On their own k-mesh, these sums have 0.43 states per eV and atom at the Fermi level.", "The resistivity times λ is 11.3 × 10⁻¹⁶ Ω m² along c, 20.7 along a and 20.8 along b, with a harmonic mean of 16.3."]}, "run_times": {"this_property": ["r²SCAN single point with band energies, 5 runs (10 atoms, 196 k-points): from 9 s (bands at 75 k-points) to 28 s (bands at 422 k-points) on 16 vCPUs (AMD EPYC), summing to 92 s.", "BoltzTraP2, band interpolation and Boltzmann transport, 3 runs (10 atoms): from 8 s (6 bands, 75 irreducible k-points) to 12 s (7 bands, 422 irreducible k-points) on 4 vCPUs (AMD EPYC), summing to 28 s.", "Together these used 26 vCPU-minutes."]}}